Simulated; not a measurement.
{"material": "amorphous Si₄₃Y₂₆Zr₂₄B₇ oxide", "nominal_atomic_percent": {"B": 2.47, "O": 64.73, "Si": 15.17, "Y": 9.17, "Zr": 8.47}, "how_its_cells_were_made": "The learned potential PET-MAD-S 1.6 cooled 6 melts of about 99 atoms (starting temperature 4200 to 4500 K) at 120 K/ps, with its pressure corrected to DFT's, to 45% of their starting temperature, and then to 300 K in a few ps. VASP, in r²SCAN+rVV10 without spin, then relaxed each glass's atoms and volume at 0 K. Springs kept the hot anions from pairing. So fast a quench leaves more disorder than a real glass has, and the composition may really crystallise or unmix.", "cell": "Number 5 of 6. One cell's values scatter about the glass's.", "atoms_in_the_cell": {"B": 2, "O": 64, "Si": 15, "Y": 10, "Zr": 8}, "structure": {"method": "A learned potential's quench, last relaxed in r²SCAN+rVV10 by our DFT code.", "cubic_cell_side_angstrom": 10.737, "positions_angstrom": {"B": [[1.78, 4.05, 7.79], [8.0, 10.73, 0.13]], "O": [[3.34, 2.21, 2.33], [8.36, 5.22, 7.46], [7.27, 5.58, 4.96], [9.42, 7.59, 5.78], [0.83, 8.25, 7.25], [5.58, 5.89, 0.4], [4.97, 1.55, 7.56], [1.46, 5.38, 7.23], [1.69, 10.31, 1.58], [2.81, 1.24, 9.36], [7.73, 2.44, 4.57], [5.86, 7.05, 8.72], [9.8, 1.57, 6.21], [0.57, 9.93, 4.36], [9.01, 3.23, 9.05], [10.47, 5.23, 9.39], [0.83, 0.45, 7.72], [3.21, 4.93, 2.32], [7.37, 0.76, 1.08], [4.3, 2.72, 4.98], [3.91, 3.35, 0.32], [5.2, 10.35, 6.04], [10.7, 2.6, 3.15], [4.8, 4.83, 8.8], [1.28, 3.49, 1.1], [2.14, 4.4, 4.89], [9.34, 9.82, 7.09], [9.56, 3.6, 0.89], [5.88, 9.21, 3.88], [8.69, 10.42, 4.58], [7.23, 6.61, 2.22], [6.33, 8.43, 0.38], [6.56, 7.97, 6.08], [4.02, 8.01, 5.43], [3.15, 10.17, 7.51], [3.02, 3.5, 7.17], [7.96, 5.38, 10.14], [1.67, 9.56, 9.67], [0.02, 1.2, 10.32], [1.65, 1.53, 5.48], [10.34, 4.81, 5.38], [9.45, 7.74, 8.59], [5.52, 9.83, 8.66], [9.59, 8.4, 3.07], [2.33, 7.94, 2.75], [9.99, 0.2, 2.36], [4.41, 5.26, 5.65], [0.31, 5.42, 2.45], [8.85, 9.66, 0.36], [1.41, 6.84, 4.86], [3.46, 10.37, 3.97], [5.66, 2.09, 10.0], [7.79, 0.19, 9.53], [0.68, 3.06, 7.6], [7.41, 0.73, 6.68], [6.71, 3.41, 6.66], [0.62, 7.87, 0.56], [6.62, 3.22, 1.77], [4.66, 10.48, 1.6], [3.4, 6.99, 9.97], [5.79, 1.04, 3.43], [4.7, 7.54, 2.23], [8.86, 4.31, 3.01], [2.04, 4.03, 9.21]], "Si": [[4.83, 6.22, 9.68], [3.5, 3.92, 5.66], [4.88, 10.42, 3.22], [2.87, 3.59, 1.56], [0.64, 1.69, 6.68], [5.39, 8.84, 5.42], [1.05, 5.43, 5.6], [10.44, 3.93, 2.29], [8.93, 4.9, 8.93], [2.07, 0.01, 8.65], [9.92, 8.28, 7.13], [4.74, 10.66, 7.6], [8.83, 0.25, 6.14], [9.91, 9.91, 3.59], [5.98, 7.22, 1.33]], "Y": [[7.24, 1.99, 8.53], [6.14, 5.72, 6.97], [3.55, 6.38, 3.79], [1.7, 1.06, 3.33], [7.88, 7.53, 4.33], [1.05, 7.03, 9.17], [3.21, 8.8, 0.91], [7.34, 8.69, 9.23], [8.46, 1.89, 2.64], [2.12, 9.05, 5.59]], "Zr": [[0.54, 7.33, 2.48], [7.69, 4.8, 1.3], [3.96, 2.93, 9.06], [5.99, 1.83, 5.46], [0.23, 3.15, 9.98], [0.13, 10.15, 0.4], [8.45, 4.14, 5.44], [5.27, 1.81, 1.22]]}}, "density": {"method": "The volume that VASP's r²SCAN+rVV10 gave after the learned potential's quench.", "known_error": "It was 4% from the measured density (root mean square) in 45 oxide glasses and dense films.", "g_per_cm3": 4.14}, "thermal_conductivity": {"method": "Calculated by the harmonic theory of Allen and Feldman, in r²SCAN+rVV10 without spin, by our plane-wave PAW DFT code. That relaxed the cell's atoms again at its volume, to 0.003 eV/Å, and found its force constants by perturbation theory, at 500 eV and Γ. They were interpolated to 4×4×4 wavevectors, with the long-ranged forces of the Born charges. A mode's diffusivity sums its couplings to the others by the heat flux, and we gave that sum's delta function a Gaussian's standard deviation of 1.3 meV, which is four spacings of the lower half of the modes. The modes have Bose–Einstein statistics, and the structure is frozen at every temperature. Anharmonicity, the long free paths of sound waves, any electrons' heat and a film's interfaces are left out.", "known_error": "It usually reads low, and it failed its check on films. For about 55 bulk oxide glasses at room temperature, it gave a median 0.8 of the measured value, and 0.65 to 1.1 for eight in ten. About a quarter of those were measured as diffusivities, which we multiplied by our own heat capacities. For 19 oxide and nitride films the median was 0.8 too, but that range was 0.5 to 1.6, and it predicted the changes between one laboratory's films no better than assuming none. In–Zn and In–Ga–Zn oxides read 0.45 to 0.75, and no oxide of Hf or Zr could be checked. Other temperatures are nearly unchecked, and the cold values can be much lower still, as Si₃N₄'s was at 100 K.", "at_300_k_w_per_m_k": 0.789, "along_x_y_and_z_at_300_k_w_per_m_k": [0.843, 0.745, 0.78], "by_temperature_w_per_m_k": {"100 K": 0.422, "150 K": 0.571, "200 K": 0.67, "250 K": 0.739, "300 K": 0.789, "400 K": 0.855, "500 K": 0.895, "600 K": 0.919}}, "dielectric_response": {"method": "Perturbation theory in r²SCAN+rVV10 by our DFT code, on a shifted 2×2×2 mesh, with the ions' part from the harmonic modes at Γ. One soft mode can dominate that part in a cell.", "known_error": "These weren't themselves checked against measurements. In 356 oxide cells both constants were a median 2% above those of a method in VASP, whose static constant erred by about 25% against measured oxides. That one was 1.6 to 1.8 times too high for five of nine films with much La or Zr, and only 0.4 to 0.6 of the four highest measured constants, those of Nb₂O₅, SrTa₂O₆, LaLuO₃ and a bismuth borate.", "electronic_dielectric_constant": 3.36, "static_dielectric_constant": 13.4, "mean_born_charges_e": {"B": 2.35, "O": -2.05, "Si": 3.35, "Y": 3.84, "Zr": 4.7}}, "run_times": ["r²SCAN+rVV10 relaxation, perturbation theory with a field and Allen–Feldman sums in our DFT code (99 atoms): 472 s on 16 vCPUs (AMD EPYC)."]}